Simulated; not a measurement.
{"formula": "AgRhIrO6", "space_group": "P-31c", "property": "band gap", "method": {"name": "HSE06, without phonons or spin–orbit coupling", "program": "dft", "known_error": "In our tests HSE06 left no gap in two magnets that are measured to have one of about 1 eV or more."}, "notes": ["The calculation keeps the crystal's symmetry, so it could miss a gap that needs orbitals or charges to order, or atoms to pair.", "Spin–orbit coupling, which is left out, can open a gap in a partly filled 4d or 5d shell.", "An atomic sphere holds only a third to three quarters of a 4d or 5d ion's spin.", "The remaining notes are on the crystal's structure and ground state.", "Without a U, r²SCAN can turn an insulating oxide or halide with moments into a metal.", "The magnetic orders were compared without spin–orbit coupling, which is strong on Rh and Ir, and can change which is lowest.", "r²SCAN can give a metal moments that are too large, or that the real one lacks, and can choose the wrong order."], "caution": "The crystal's structure or ground state is in some doubt; see the notes after the results.", "values": {"band_gap_eV": 0.0, "sizes_of_the_largest_moments_within_atomic_spheres_μB": {"Ir": 0.76, "Rh": 0.59, "O": 0.35}}, "structure": {"cell": {"a": 5.181, "c": 9.126}, "sites": [["Ag", "2b", 0, 0, 0], ["Rh", "2c", "1/3", "2/3", 0.25], ["Ir", "2d", "2/3", "1/3", 0.25], ["O", "12i", 0.005, 0.375, 0.635]], "relaxed_in": "r²SCAN", "starting_structure": "a calculated one from the Alexandria database"}, "ground_state": {"method": "r²SCAN", "program": "dft", "energy_above_hull_meV_per_atom": 83, "band_gap_eV": 0.0, "band_gap_with_spin_orbit_eV": 0.0, "magnetic_order": "antiferromagnetic"}, "notes_on_the_results": {"notes": ["The remaining notes are on the crystal's structure and ground state.", "In its magnetic order, a distortion strains the crystal by up to 1.2% and shifts atoms by up to 0.04 Å, which is averaged out in the structure that is given."]}, "run_times": {"this_property": ["HSE06 single point with band energies, 2 runs (36 atoms, 45 k-points, bands at 17 k-points, spin-polarised): 2.9 to 5.7 min each on 32 vCPUs.", "PBEsol+U single point, 6 runs (36 atoms, 12 k-points, spin-polarised): 66 s to 1.9 min each on 4 vCPUs (Intel Xeon), summing to 8.9 min.", "PBEsol+U search for the lowest filling of the orbitals (36 atoms, 12 k-points, spin-polarised, light settings): 2.6 min on 4 vCPUs (Intel Xeon).", "Together these used 5.4 vCPU-hours."]}}